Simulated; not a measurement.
{"subject": "3C-SiC with Cd on 1.56% of the Si sites (7.6×10²⁰ cm⁻³)", "series": ["Dopants on 1.56% of the Si sites of 3C-SiC (7.6×10²⁰ cm⁻³)", "Cd on Si in 3C-SiC"], "host": {"name": "3C-SiC", "space_group": "F-43m", "conventional_vectors_ang": {"a": [4.357, 0.0, 0.0], "b": [0.0, 0.0, 4.357], "c": [0.0, -4.357, 0.0]}, "about": "Its lattice was relaxed beforehand in our DFT code, with r²SCAN.", "conduction_edge_at": "X", "valence_edge_at": "Γ"}, "cell": {"about": "One neutral dopant in a periodic cell with the undoped lattice, so the dopants form an ordered array, all of them substitutional, with no pairs, clusters or compensating defects. It doesn't show whether so much can be dissolved, or how much of it would be active in a real sample. In particular, one neutral dopant can't form a negative DX centre by taking another's electron.", "formula": "Si63C64Cd", "nearest_dopants_apart_ang": 12.3, "vectors_ang": [[0.0, 8.713, 8.713], [8.713, 0.0, 8.713], [8.713, 8.713, 0.0]]}, "structure": {"method": "r²SCAN in VASP 6.6.1 (our patched build), on a k-mesh of 3×3×3, through Γ, with our own optimiser. PBEsol first relaxed 6 starts with no symmetry in a cell of 64 atoms: the dopant on its site, with its neighbours moved out or in, with a bond broken in either of two ways, and shaken. r²SCAN then relaxed the lowest few there, each with the symmetry that it nearly had, and the best once more with no symmetry and a bond stretched. The lowest, and up to three others that might be lower at this concentration, were then relaxed in this cell. A form with less symmetry is taken only if it's lower by about 0.03 eV. In r²SCAN, a dopant whose valence differs from the replaced atom's began with a moment, and unless one is given lost it, or was lower without it. A hybrid's own relaxation, which wasn't run, might trap a carrier that this leaves free.", "site": "Si site, beside 4 C", "point_group": "-43m", "keeps_the_site's_symmetry": true, "dopant's_move_ang": 0.0, "bonds_ang": ["C 2.155", "C 2.155", "C 2.155", "C 2.155"], "moment_bohr_magnetons": 2.0, "the_replaced_atom's_bonds_ang": ["C 1.887", "C 1.887", "C 1.887", "C 1.887"], "atoms_near_the_dopant_ang": ["Cd 0.000 0.000 0.000", "C -1.244 -1.244 1.244", "C -1.244 1.244 -1.244", "C 1.244 -1.244 -1.244", "C 1.244 1.244 1.244", "Si 2.201 2.201 0.003", "Si -2.201 -2.201 0.002", "Si 2.201 0.002 2.201", "Si -0.002 -2.201 2.201", "Si -2.201 0.002 -2.201", "Si -0.002 2.201 -2.201", "Si 0.002 2.201 2.201", "Si -2.201 -0.002 2.201", "Si -2.201 2.201 -0.002", "Si 0.002 -2.201 -2.201", "Si 2.201 -0.002 -2.201", "Si 2.201 -2.201 -0.002", "C 3.269 1.090 -1.090", "C -1.090 -3.269 -1.090", "C 3.269 -1.090 1.090", "C 1.090 -3.269 1.090", "C -1.090 -1.090 -3.269", "C 1.090 1.090 -3.269", "C 1.090 -1.090 3.269", "C 1.090 3.269 -1.090", "C -3.269 -1.090 -1.090", "C -1.090 1.090 3.269", "C -1.090 3.269 1.090", "C -3.269 1.090 1.090"]}, "lattice_strain": {"method": "r²SCAN in VASP 6.6.1 (our patched build): the doped cell's stress, less the undoped cell's and corrected for the plane waves' cutoff and the forces left on its atoms, over the host's stiffness. This is the strain that would free the cell, to first order, averaged over the dopant's orientations. It includes the free carriers' own effect. The bands below are at the undoped lattice, and the gap's further change is the undoped host's under this strain, in r²SCAN.", "known_error": "Against measured lattices, for 17 dopants in Si, Ge, diamond, GaAs, GaSb and two oxides, the median error in the strain over the dopants' density was 0.25 Å³, or 9%, with every sign right, which passed our check. In those oxides, Nb's in SrTiO₃ was 1% too large, and Sn's in In₂O₃ 37% too small. It has no layered host.", "mean_linear_strain_percent": 0.259, "linear_strain_over_the_dopants'_density_ang3": 3.43, "gap's_further_change_eV": 0.005}, "bands": {"method": "Each method is a self-consistent run in VASP 6.6.1 (our patched build) on the structure above, with a Gaussian smearing of 0.08 eV and no spin–orbit coupling. Our own script unfolds its orbitals by projecting them on the host's Bloch states. A doped cell's band edge is where most of the weight of the host's edge state has gone, so the dopant's own states may lie in the gap beyond it. Where the dopant splits degenerate states, an edge or valley is the mean of those that fold onto one k-point of the cell. Changes are from the same cell with no dopant, and an edge's own shift is against the mean potential at the cores of the host's atoms beyond the dopant's neighbours. A share on an atom is that of the weight within all the atoms' spheres. Carriers count as free where over half of their orbital (or 35%, if that gives a whole number of them) lies on the host's few states nearest the edge, or nearly all on its nearest dozen, and the edge itself holds some. Two filled orbitals that share one such state evenly count as one. The plane waves reach 430 eV, with the PAW files C_GW, Cd_GW and Si_GW. Levels are from the doped cell's valence edge, and their ranges are over the k-points that were run. The dopant's own are the states with over a quarter of their weight on it, within the energies that were looked at. For these levels, an edge that isn't well defined is taken as the undoped cell's, aligned by the potential at the cores, or, in a cell with no free carriers or partly filled band, as its lowest empty level, if that is higher.", "known_error": "Which of a dopant's carriers are bound, and its own levels, weren't checked against measurements, and one dopant in a cell can't be a mixture of charge states. Mo on 6.25% of In₂O₃'s In sites has no free electrons here in HSE06, though measured Mo-doped films have 2 to 5×10²⁰ cm⁻³. In our tests on F in ZnO and Al in Si, a cutoff of 620 eV with finer grids moved the meta-GGAs' change of gap, Fermi level and mass by at most 1%. For Al in 54 atoms of Si, a finer k-mesh moved HSE06's by 3%, 1% and under 1%. The array's shape matters. For 147 dopants in two shapes of cell, scaled to one concentration, r²SCAN's change of gap differed by a median of 0.012 eV (28% of it), and for one in ten by over 0.04 eV, or more than its own size.", "r²SCAN, a meta-GGA": {"k_mesh": "6×6×6, through Γ", "spin": "It was started with a moment, and the array's moments are all parallel. An edge's level is the two spins' mean.", "outcome": "It gives no free carriers to the host's bands. The Fermi level lies in a partly filled band of the dopant's own making.", "moment_bohr_magnetons": {"cell": 2.0, "in_the_dopant's_sphere": 0.19, "in_its_neighbours'": 0.67}, "undoped_gap_eV": 1.72, "conduction_edge": {"shift_eV": 0.087, "weight_kept_percent": 95, "on_the_dopant_percent": 1.8, "minority_spin_over_majority_eV": 0.011}, "valence_edge": {"note": "It isn't well defined, since the dopant spreads its weight over levels that lie well apart.", "split_in_the_majority_spin_between": [{"shift_eV": -0.158, "weight_percent": 61}, {"shift_eV": 0.254, "weight_percent": 36}]}, "impurity_bands_in_the_gap": [{"spin": "majority", "mean_eV": 0.17, "range_eV": [0.06, 0.25], "filled_percent": 100, "on_the_dopant_percent": 13, "on_its_neighbours_percent": 32, "can_hold_electrons": 2}, {"spin": "minority", "mean_eV": 0.36, "range_eV": [0.19, 0.82], "filled_percent": 91, "on_the_dopant_percent": 20, "on_its_neighbours_percent": 41, "can_hold_electrons": 1}, {"spin": "minority", "mean_eV": 0.72, "range_eV": [0.62, 0.82], "filled_percent": 4, "on_the_dopant_percent": 18, "on_its_neighbours_percent": 38, "can_hold_electrons": 2}], "energies_looked_at_eV": [-1.3, 5.3]}, "TASK, a meta-GGA made for band gaps": {"k_mesh": "6×6×6, through Γ", "spin": "It was started with a moment, and the array's moments are all parallel. An edge's level is the two spins' mean.", "outcome": "It gives no free carriers to the host's bands. The Fermi level lies in a partly filled band of the dopant's own making.", "moment_bohr_magnetons": {"cell": 2.0, "in_the_dopant's_sphere": 0.2, "in_its_neighbours'": 0.71}, "undoped_gap_eV": 1.99, "conduction_edge": {"shift_eV": 0.092, "weight_kept_percent": 96, "on_the_dopant_percent": 1.8, "minority_spin_over_majority_eV": 0.008}, "valence_edge": {"note": "It isn't well defined, since the dopant spreads its weight over levels that lie well apart.", "split_in_the_majority_spin_between": [{"shift_eV": -0.165, "weight_percent": 62}, {"shift_eV": 0.274, "weight_percent": 34}]}, "impurity_bands_in_the_gap": [{"spin": "majority", "mean_eV": 0.18, "range_eV": [0.07, 0.27], "filled_percent": 100, "on_the_dopant_percent": 14, "on_its_neighbours_percent": 32, "can_hold_electrons": 2}, {"spin": "minority", "mean_eV": 0.36, "range_eV": [0.18, 0.84], "filled_percent": 92, "on_the_dopant_percent": 20, "on_its_neighbours_percent": 41, "can_hold_electrons": 1}, {"spin": "minority", "mean_eV": 0.74, "range_eV": [0.64, 0.84], "filled_percent": 4, "on_the_dopant_percent": 18, "on_its_neighbours_percent": 38, "can_hold_electrons": 2}], "energies_looked_at_eV": [-1.3, 5.6]}, "LAK, a meta-GGA made for gaps and bonding": {"k_mesh": "6×6×6, through Γ", "spin": "It was started with a moment, and the array's moments are all parallel. An edge's level is the two spins' mean.", "outcome": "It gives no free carriers to the host's bands. The Fermi level lies in a partly filled band of the dopant's own making.", "moment_bohr_magnetons": {"cell": 2.0, "in_the_dopant's_sphere": 0.2, "in_its_neighbours'": 0.69}, "undoped_gap_eV": 2.134, "conduction_edge": {"shift_eV": 0.077, "weight_kept_percent": 96, "on_the_dopant_percent": 1.6, "minority_spin_over_majority_eV": 0.004}, "valence_edge": {"note": "It isn't well defined, since the dopant spreads its weight over levels that lie well apart.", "split_in_the_majority_spin_between": [{"shift_eV": -0.149, "weight_percent": 67}, {"shift_eV": 0.318, "weight_percent": 30}]}, "impurity_bands_in_the_gap": [{"spin": "majority", "mean_eV": 0.23, "range_eV": [0.13, 0.32], "filled_percent": 100, "on_the_dopant_percent": 14, "on_its_neighbours_percent": 34, "can_hold_electrons": 2}, {"spin": "minority", "mean_eV": 0.47, "range_eV": [0.31, 0.91], "filled_percent": 91, "on_the_dopant_percent": 21, "on_its_neighbours_percent": 43, "can_hold_electrons": 1}, {"spin": "minority", "mean_eV": 0.82, "range_eV": [0.73, 0.91], "filled_percent": 4, "on_the_dopant_percent": 18, "on_its_neighbours_percent": 39, "can_hold_electrons": 2}], "energies_looked_at_eV": [-1.3, 5.7]}, "no_result": {"HSE06": "It wasn't run in this cell."}, "agreement": "The methods agree on the number of free carriers."}, "run_times": ["PBEsol relaxation of a doped cell in VASP, 6 runs (64 atoms): 123 to 278 s each on 8 vCPUs (AMD EPYC, Intel Xeon).", "r²SCAN relaxation of a doped cell in VASP (64 atoms): 478 s on 16 vCPUs (AMD EPYC).", "r²SCAN relaxation of a doped cell in VASP, 2 runs (64 to 128 atoms): 971 to 1,067 s each on 32 vCPUs (AMD EPYC, Intel Xeon).", "r²SCAN stress of the doped cell in VASP (128 atoms): 4,798 s on 32 vCPUs (AMD EPYC).", "r²SCAN stress of the undoped cell in VASP (128 atoms): 2,043 s on 32 vCPUs (AMD EPYC).", "r²SCAN bands of the doped cell in VASP (128 atoms): 4,015 s on 32 vCPUs (AMD EPYC).", "r²SCAN bands of the undoped cell in VASP (128 atoms): 2,183 s on 32 vCPUs (AMD EPYC).", "TASK bands of the doped cell in VASP (128 atoms): 2,238 s on 32 vCPUs (AMD EPYC).", "TASK bands of the undoped cell in VASP (128 atoms): 1,496 s on 32 vCPUs (Intel Xeon).", "LAK bands of the doped cell in VASP (128 atoms): 2,798 s on 32 vCPUs (AMD EPYC).", "LAK bands of the undoped cell in VASP (128 atoms): 1,936 s on 32 vCPUs (AMD EPYC)."]}